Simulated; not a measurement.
{"material": "amorphous Mg₀.₆Ga₀.₄O₁.₂ on GaSb", "family": "amorphous insulators on silicon, germanium and other cubic channels", "design": {"channel": "GaSb", "host": "Mg", "guest": "Ga", "share": 0.4, "nitrogen": 0}, "what": "one cell of amorphous Mg₀.₆Ga₀.₄O₁.₂", "formula": "Ga24Mg36O72", "method": "Quenched from the melt with the learned potential PET-MAD, which also gave the vibrations, and relaxed with its cell in r²SCAN (our DFT code). The gap with vibrations is from one snapshot, so its difference from the gap at rest is noisy. A gap is at Γ. It passes over one filled level for every 20 anions, and up to as many empty ones that are spread over fewer than ten atoms. The optical permittivity is from r²SCAN in VASP.", "check_against_measurements": {"summary": "This method failed its check, against internal photoemission from one group on 12 channels and photoemission from seven groups on silicon. Between channels, a change in the insulator's conduction edge over the channel's valence edge was 0.68 eV off (root mean square), where 0.5 was allowed and predicting no change gives 0.70. A change of insulator was 0.69 eV off for electrons, against 0.64, and 0.87 for holes, against 0.92. Without silica, both were about twice as far off as predicting no change. Against internal photoemission, the conduction edges of insulators other than silica lay 0.5 eV too low on silicon, on average, and 0.5 eV too high on germanium. Barriers for holes were 0.7 eV too high on average, and Al₂O₃'s and HfO₂'s on silicon 0.9 to 2.3 eV too high. Nine of the alloy channels weren't compared, SiGe among them. The channel's gap, which the barrier for electrons subtracts, is unchecked, as are the density, the permittivity and the bonds.", "properties": {}}, "caveats": ["By our own rule, a cell is partly crystallised if its cations' strongest Bragg peak is over half a perfect crystal's. Glassy ones have 0.15 to 0.4 of it, and some lie between.", "The hybrid's gaps of these glasses can miss those of real films by about 2 eV either way. Silica's is 9.9 eV against a measured 8.9 (Afanas'ev and Stesmans, 2000)."], "quench_ps": 13.8, "partly_crystallised": false, "density_g_cm3": 3.828, "optical_permittivity_zz": 3.039, "gap_ev": {"r2scan": 3.175, "hse06": 4.251, "dielectric_dependent_pbe0": 5.743, "dielectric_dependent_pbe0_with_vibrations": 5.601}, "cations": {"Ga": {"anions_around": 4.125, "median_bond_angstrom": 1.859}, "Mg": {"anions_around": 4.833, "median_bond_angstrom": 2.046}}, "largest_force_left_ev_angstrom": 0.035, "structure_from_learned_potential": {"lattice_angstrom": [[11.75, 0.0, 0.0], [0.0, 11.75, 0.0], [0.0, 0.0, 11.75]], "sites_fractional": [["Ga", 0.9812, 0.2375, 0.8125], ["Ga", 0.1824, 0.0235, 0.5279], ["Mg", 0.6249, 0.5277, 0.6441], ["O", 0.8148, 0.7165, 0.0878], ["O", 0.8643, 0.7526, 0.5015], ["Ga", 0.7387, 0.8396, 0.8373], ["Mg", 0.0944, 0.4456, 0.3979], ["Ga", 0.0419, 0.7298, 0.8167], ["Mg", 0.8817, 0.9074, 0.5874], ["O", 0.9082, 0.2274, 0.4328], ["O", 0.1989, 0.8436, 0.2368], ["Ga", 0.1975, 0.3209, 0.9288], ["O", 0.4329, 0.1345, 0.1204], ["O", 0.9852, 0.0862, 0.8666], ["O", 0.7469, 0.9844, 0.5106], ["O", 0.3244, 0.2786, 0.6664], ["O", 0.0203, 0.4661, 0.1152], ["O", 0.4084, 0.5371, 0.3963], ["Mg", 0.057, 0.0927, 0.037], ["Mg", 0.47, 0.6949, 0.4302], ["Ga", 0.0606, 0.9087, 0.2857], ["O", 0.5557, 0.0171, 0.3304], ["Mg", 0.5527, 0.3718, 0.362], ["O", 0.0003, 0.7494, 0.299], ["O", 0.987, 0.8097, 0.6903], ["Ga", 0.4018, 0.5173, 0.2418], ["Mg", 0.0546, 0.9662, 0.765], ["O", 0.1056, 0.3108, 0.3083], ["O", 0.7454, 0.8908, 0.694], ["Mg", 0.6557, 0.3951, 0.1271], ["O", 0.8631, 0.3061, 0.8871], ["Mg", 0.8473, 0.673, 0.6583], ["O", 0.1401, 0.1687, 0.5092], ["Ga", 0.3361, 0.0952, 0.0043], ["Mg", 0.3833, 0.5044, 0.995], ["Mg", 0.6685, 0.0499, 0.6735], ["Mg", 0.6381, 0.84, 0.5683], ["Mg", 0.093, 0.5613, 0.0037], ["O", 0.5678, 0.2719, 0.2111], ["O", 0.5871, 0.6922, 0.6461], ["Ga", 0.719, 0.0137, 0.3672], ["Ga", 0.9805, 0.6705, 0.432], ["O", 0.1206, 0.9009, 0.447], ["O", 0.9562, 0.5537, 0.7082], ["Mg", 0.6651, 0.622, 0.1657], ["Ga", 0.5988, 0.2663, 0.5886], ["O", 0.2046, 0.0285, 0.0237], ["O", 0.4166, 0.7884, 0.2917], ["O", 0.0991, 0.2632, 0.0394], ["Mg", 0.267, 0.5989, 0.476], ["Mg", 0.9644, 0.7959, 0.0374], ["Mg", 0.9233, 0.3158, 0.0562], ["O", 0.7075, 0.5262, 0.0204], ["Ga", 0.8926, 0.1756, 0.5783], ["Mg", 0.8968, 0.5126, 0.2156], ["Ga", 0.3821, 0.4065, 0.6128], ["O", 0.1852, 0.5698, 0.3177], ["Ga", 0.4395, 0.2921, 0.1053], ["O", 0.3872, 0.786, 0.7575], ["O", 0.8915, 0.1374, 0.0662], ["Mg", 0.5855, 0.0228, 0.9326], ["O", 0.4737, 0.5876, 0.8584], ["O", 0.557, 0.2032, 0.7279], ["Ga", 0.4774, 0.0606, 0.4687], ["O", 0.6869, 0.4235, 0.7657], ["O", 0.7079, 0.3733, 0.4137], ["Mg", 0.7738, 0.7597, 0.3587], ["O", 0.8146, 0.3677, 0.1791], ["O", 0.7743, 0.538, 0.5772], ["Ga", 0.5874, 0.1141, 0.1947], ["Ga", 0.8415, 0.064, 0.9373], ["O", 0.7458, 0.1278, 0.2677], ["Mg", 0.3998, 0.8845, 0.8851], ["Ga", 0.4237, 0.7581, 0.1355], ["O", 0.955, 0.2935, 0.6649], ["O", 0.0782, 0.8544, 0.9032], ["O", 0.5813, 0.8501, 0.8754], ["Mg", 0.6046, 0.481, 0.897], ["O", 0.3302, 0.3885, 0.1677], ["O", 0.9445, 0.5181, 0.391], ["O", 0.1497, 0.4329, 0.5552], ["O", 0.6169, 0.7745, 0.418], ["Mg", 0.3228, 0.629, 0.7686], ["O", 0.5842, 0.766, 0.1414], ["O", 0.0082, 0.0577, 0.3048], ["O", 0.9624, 0.0455, 0.6296], ["O", 0.325, 0.7605, 0.5071], ["O", 0.3325, 0.0022, 0.4648], ["O", 0.427, 0.0469, 0.8811], ["Mg", 0.1854, 0.8649, 0.0537], ["Mg", 0.5664, 0.8561, 0.2833], ["O", 0.9659, 0.6417, 0.9254], ["O", 0.7646, 0.8988, 0.2641], ["Mg", 0.7105, 0.2566, 0.8012], ["Mg", 0.1412, 0.7995, 0.5917], ["Mg", 0.7981, 0.2754, 0.3172], ["O", 0.5173, 0.3892, 0.0065], ["O", 0.3719, 0.6118, 0.1211], ["O", 0.5235, 0.2088, 0.4633], ["Mg", 0.4055, 0.196, 0.7892], ["Mg", 0.2909, 0.8615, 0.3743], ["O", 0.636, 0.0116, 0.0872], ["O", 0.1311, 0.2758, 0.7976], ["O", 0.2268, 0.4753, 0.9414], ["O", 0.5612, 0.4956, 0.2299], ["O", 0.8187, 0.9044, 0.9562], ["Mg", 0.849, 0.4282, 0.6982], ["O", 0.7428, 0.2038, 0.6285], ["Mg", 0.8773, 0.0357, 0.1965], ["Mg", 0.3699, 0.8836, 0.6177], ["O", 0.116, 0.705, 0.0808], ["Ga", 0.1413, 0.6902, 0.2312], ["Ga", 0.8124, 0.625, 0.9591], ["O", 0.1046, 0.6537, 0.5236], ["O", 0.532, 0.4097, 0.5688], ["Mg", 0.1527, 0.3677, 0.165], ["O", 0.5232, 0.9697, 0.5941], ["O", 0.3359, 0.5478, 0.6283], ["Ga", 0.5314, 0.7212, 0.7871], ["O", 0.7692, 0.6036, 0.299], ["Ga", 0.0956, 0.5475, 0.6467], ["Ga", 0.7827, 0.5069, 0.426], ["Mg", 0.7183, 0.8599, 0.0969], ["O", 0.7561, 0.6832, 0.8212], ["O", 0.3515, 0.8394, 0.0291], ["Ga", 0.0504, 0.1874, 0.379], ["O", 0.1624, 0.6539, 0.7491], ["O", 0.7141, 0.0923, 0.8508], ["O", 0.2047, 0.9443, 0.6636], ["O", 0.3364, 0.2468, 0.9433], ["O", 0.0017, 0.9303, 0.1308], ["Mg", 0.1541, 0.2844, 0.6316]]}, "structure_after_r2scan": {"lattice_angstrom": [[11.764, -0.018, 0.236], [-0.018, 11.575, 0.178], [0.236, 0.178, 11.795]], "sites_fractional": [["Ga", 0.9846, 0.2474, 0.8072], ["Ga", 0.1806, 0.0212, 0.5248], ["Mg", 0.6254, 0.5278, 0.6517], ["O", 0.8223, 0.7124, 0.096], ["O", 0.8606, 0.7528, 0.5014], ["Ga", 0.7346, 0.8406, 0.8399], ["Mg", 0.0982, 0.445, 0.3915], ["Ga", 0.038, 0.7282, 0.8133], ["Mg", 0.8779, 0.9084, 0.586], ["O", 0.9094, 0.2301, 0.4291], ["O", 0.2051, 0.8473, 0.2355], ["Ga", 0.2016, 0.3328, 0.9145], ["O", 0.4315, 0.1355, 0.1123], ["O", 0.9843, 0.0922, 0.8582], ["O", 0.743, 0.9831, 0.5094], ["O", 0.3256, 0.2691, 0.6486], ["O", 0.0243, 0.468, 0.1177], ["O", 0.4042, 0.5196, 0.4072], ["Mg", 0.0578, 0.0943, 0.0221], ["Mg", 0.4645, 0.6868, 0.4354], ["Ga", 0.0639, 0.9074, 0.2852], ["O", 0.556, 0.0152, 0.3336], ["Mg", 0.5461, 0.3811, 0.3703], ["O", 0.0086, 0.7459, 0.2968], ["O", 0.9787, 0.8069, 0.6888], ["Ga", 0.3823, 0.5181, 0.251], ["Mg", 0.0483, 0.9651, 0.7587], ["O", 0.1117, 0.3092, 0.3043], ["O", 0.7403, 0.8971, 0.697], ["Mg", 0.6538, 0.3948, 0.1309], ["O", 0.865, 0.3181, 0.8798], ["Mg", 0.8464, 0.6721, 0.6629], ["O", 0.1399, 0.169, 0.5029], ["Ga", 0.3379, 0.1074, 0.9946], ["Mg", 0.3859, 0.5022, 0.0046], ["Mg", 0.6596, 0.0529, 0.6737], ["Mg", 0.635, 0.8414, 0.5724], ["Mg", 0.0995, 0.5667, 0.0048], ["O", 0.5654, 0.2682, 0.219], ["O", 0.5934, 0.6934, 0.6582], ["Ga", 0.7182, 0.0098, 0.3663], ["Ga", 0.9776, 0.6705, 0.4326], ["O", 0.1222, 0.8986, 0.4449], ["O", 0.9536, 0.5517, 0.7151], ["Mg", 0.6617, 0.6184, 0.1742], ["Ga", 0.6153, 0.2718, 0.5719], ["O", 0.207, 0.0337, 0.0068], ["O", 0.4156, 0.7802, 0.2952], ["O", 0.1003, 0.2687, 0.0266], ["Mg", 0.2632, 0.5877, 0.4888], ["Mg", 0.9714, 0.7961, 0.0371], ["Mg", 0.922, 0.3211, 0.0512], ["O", 0.7057, 0.529, 0.0265], ["Ga", 0.8979, 0.1782, 0.5771], ["Mg", 0.8961, 0.5198, 0.2141], ["Ga", 0.3888, 0.4035, 0.6057], ["O", 0.204, 0.5676, 0.3124], ["Ga", 0.4432, 0.2925, 0.1195], ["O", 0.3792, 0.7806, 0.7649], ["O", 0.8922, 0.1391, 0.0604], ["Mg", 0.5801, 0.0185, 0.9427], ["O", 0.4729, 0.5844, 0.8685], ["O", 0.5589, 0.2016, 0.7121], ["Ga", 0.4748, 0.0631, 0.4716], ["O", 0.6821, 0.4238, 0.7729], ["O", 0.7048, 0.3642, 0.4217], ["Mg", 0.7667, 0.7539, 0.3658], ["O", 0.8135, 0.3717, 0.1795], ["O", 0.7777, 0.5329, 0.5823], ["Ga", 0.5919, 0.1125, 0.1982], ["Ga", 0.8384, 0.0679, 0.9351], ["O", 0.7492, 0.1271, 0.265], ["Mg", 0.3932, 0.8878, 0.8836], ["Ga", 0.4268, 0.7598, 0.1375], ["O", 0.9604, 0.2964, 0.6576], ["O", 0.0741, 0.8545, 0.8965], ["O", 0.5765, 0.8478, 0.8792], ["Mg", 0.6067, 0.4852, 0.9049], ["O", 0.3254, 0.3894, 0.1626], ["O", 0.9461, 0.5165, 0.3879], ["O", 0.1567, 0.4393, 0.5472], ["O", 0.6099, 0.7716, 0.4252], ["Mg", 0.3121, 0.6127, 0.785], ["O", 0.5871, 0.7657, 0.1454], ["O", 0.007, 0.0553, 0.304], ["O", 0.9645, 0.0431, 0.6227], ["O", 0.3201, 0.7541, 0.5116], ["O", 0.3323, 0.0013, 0.4615], ["O", 0.4315, 0.0496, 0.876], ["Mg", 0.1893, 0.8722, 0.0569], ["Mg", 0.564, 0.8532, 0.2875], ["O", 0.9702, 0.6385, 0.9305], ["O", 0.7666, 0.8945, 0.266], ["Mg", 0.6962, 0.2556, 0.7969], ["Mg", 0.1415, 0.7922, 0.5929], ["Mg", 0.7982, 0.2738, 0.3173], ["O", 0.5218, 0.3849, 0.0134], ["O", 0.3685, 0.6145, 0.1251], ["O", 0.5253, 0.212, 0.4617], ["Mg", 0.4068, 0.1918, 0.773], ["Mg", 0.2902, 0.8592, 0.3759], ["O", 0.6375, 0.0095, 0.0928], ["O", 0.129, 0.3054, 0.7864], ["O", 0.236, 0.4907, 0.9297], ["O", 0.5496, 0.4946, 0.233], ["O", 0.8162, 0.9052, 0.955], ["Mg", 0.8481, 0.4243, 0.7145], ["O", 0.7495, 0.2051, 0.6287], ["Mg", 0.8827, 0.0354, 0.1945], ["Mg", 0.3642, 0.8766, 0.6204], ["O", 0.123, 0.7092, 0.08], ["Ga", 0.1523, 0.6907, 0.2284], ["Ga", 0.816, 0.6268, 0.9655], ["O", 0.099, 0.6514, 0.5202], ["O", 0.5404, 0.4154, 0.5677], ["Mg", 0.1511, 0.3616, 0.1563], ["O", 0.516, 0.9682, 0.5967], ["O", 0.3393, 0.5417, 0.6407], ["Ga", 0.5233, 0.7207, 0.7939], ["O", 0.7626, 0.5974, 0.3074], ["Ga", 0.0907, 0.5428, 0.6472], ["Ga", 0.7865, 0.4981, 0.4339], ["Mg", 0.7247, 0.8582, 0.1024], ["O", 0.764, 0.6846, 0.828], ["O", 0.3573, 0.8488, 0.0354], ["Ga", 0.051, 0.1845, 0.3761], ["O", 0.159, 0.6562, 0.7378], ["O", 0.7082, 0.097, 0.8583], ["O", 0.2001, 0.9405, 0.6612], ["O", 0.3356, 0.2535, 0.919], ["O", 0.0095, 0.9323, 0.1273], ["Mg", 0.1588, 0.2855, 0.6211]]}, "run_times": ["r²SCAN and HSE06 on the channel's crystal in our DFT code (8 atoms): 64 s on 16 vCPUs (AMD EPYC).", "melt, quench and vibrations of the glass with PET-MAD, 6 runs (132 atoms): 2,598 to 3,046 s each on 4 vCPUs (AMD EPYC).", "r²SCAN relaxation of the glass in our DFT code, 6 runs (132 atoms): 172 to 951 s each on 16 vCPUs (AMD EPYC, Intel Xeon).", "levels of the glass in our DFT code, once with HSE06 and twice with dielectric-dependent PBE0, 6 runs (132 atoms): 370 to 1,791 s each on 16 vCPUs (AMD EPYC, Intel Xeon).", "melt and quench of the insulator on the channel with PET-MAD, 10 runs (298 atoms): 902 to 1,756 s each on 16 vCPUs (AMD EPYC, Intel Xeon).", "r²SCAN relaxation of the stack in our DFT code, 10 runs (298 atoms): 430 to 1,107 s each on 16 vCPUs (AMD EPYC, Intel Xeon)."]}